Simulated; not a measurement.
{"material": "amorphous Si₆₇Ge₂₆Al₇ oxide", "family": "silicate glasses and oxynitrides", "design": {"base": "Si", "second": "Al", "second_percent": 7, "third": "Ge", "third_percent": 26, "fourth": null, "fourth_percent": 0, "nitrogen": 0}, "nominal_atomic_percent": {"Al": 2.36, "Ge": 8.77, "O": 66.27, "Si": 22.6}, "method": "One cell of this glass, which learned potentials quenched from the melt and DFT then relaxed. One cell's values scatter about the glass's. Springs kept the hot anions from pairing. So fast a quench leaves more disorder than a real glass has, and the composition may really crystallise or unmix. VASP then calculated the cells in r²SCAN+rVV10 at one k-point, without spin. A cell counts as relaxed if no force is over 0.15 eV/Å. A learned potential proposes how the ions follow a strain or a field, and directions in which it slides are pinned. That can leave one cell's modulus a fifth too high. The moduli are Voigt's averages, an upper bound. Neighbours are counted within 1.32 times the cation's usual distance to its three nearest anions, and their means are over the cations. The mean bond length averages each kind of bond's median. The formation energy is from the elements' crystals and molecules, whose runs had their own cutoff and k-meshes, with no correction. The electrons' responses are plain r²SCAN's. The spectrum is of independent electrons on a finer mesh, with the empty bands raised by HSE06's shift. Tauc's line is fitted where α is 30,000 to 100,000 per cm, and no gap is given where it ends well below the cells' lowest transitions. The index is at 633 nm, from ε∞ in a finite field, with that spectrum's dispersion.", "check_against_measurements": {"summary": "Against measurements on dense films and bulk glasses of oxides and oxynitrides, this method's mean error, and its root-mean-square error in a change, were: density 1% low and 5% (45 cases); Young's modulus 18% low and 21% (29 cases); index 1% high and 3% (34 cases); dielectric constant κ 3% low and 37% (76 cases); Tauc gap 13% low and 23% (31 cases, and 1 with no value). Over amorphous materials of all sorts, they were 1% high and 2% for 50 bond lengths, and 1% high and 13% for 53 coordination numbers. No formation energy or thermal conductivity was compared.", "properties": {"density": {"bar": "met", "least_change_taken_as_resolved": "12%"}, "Young's modulus": {"bar": "missed, with an error in a change of 21% (23% among films), against a bar of 11% and 64% for predicting no change", "least_change_taken_as_resolved": "26%"}, "refractive index": {"bar": "missed, with an error in a change of 4.1% among films, against a bar of 3.5% and 19% for predicting no change", "least_change_taken_as_resolved": "7%"}, "dielectric constant κ": {"bar": "missed, with an error in a change of 37% (45% among films), against a bar of 15% and 90% for predicting no change", "least_change_taken_as_resolved": "45%"}, "Tauc gap": {"bar": "missed, with an error in a change of 23%, against a bar of 9% and 39% for predicting no change", "least_change_taken_as_resolved": "26%"}, "mean bond length": {"bar": "missed, with an error in a change of 2.7% among films, against a bar of 2% and 22% for predicting no change", "least_change_taken_as_resolved": "4%"}, "mean coordination number": {"bar": "missed, with an error in a change of 13% (15% among films), against a bar of 10% and 69% for predicting no change", "least_change_taken_as_resolved": "17%"}}}, "atoms_in_the_cell": {"Al": 2, "Ge": 9, "O": 67, "Si": 23}, "density_g_per_cm3": 2.522, "youngs_modulus_gpa": 53.6, "mean_coordination": 4.0, "mean_bond_length_angstrom": 1.661, "formation_energy_ev_per_atom": -2.615, "static_dielectric_constant": 4.06, "refractive_index": 1.488, "tauc_gap_ev": 6.299, "bulk_modulus_gpa": 29.053, "shear_modulus_gpa": 22.474, "electronic_dielectric_constant": 2.188, "hse06_gap_between_levels_at_gamma_ev": 5.887, "failures": [], "structure_from_the_learned_potential": {"cubic_cell_side_angstrom": 11.766, "positions_angstrom": {"Al": [[3.548, 3.367, 3.695], [9.812, 4.517, 2.454]], "Ge": [[10.181, 5.128, 7.799], [10.787, 6.74, 9.994], [5.939, 0.424, 6.591], [6.127, 10.271, 9.452], [1.772, 2.562, 0.972], [11.299, 9.602, 2.33], [9.123, 0.168, 5.644], [4.815, 7.448, 1.516], [11.694, 9.415, 11.011]], "O": [[8.843, 5.341, 8.872], [1.145, 0.974, 1.441], [4.638, 0.007, 5.491], [2.315, 11.171, 8.15], [10.864, 3.534, 7.814], [5.288, 4.239, 0.721], [0.636, 3.562, 0.186], [10.044, 9.94, 10.758], [9.235, 7.463, 10.374], [9.963, 10.396, 5.708], [4.851, 9.083, 9.383], [7.406, 11.759, 5.761], [4.603, 8.852, 6.789], [10.514, 3.262, 5.053], [8.086, 9.068, 0.408], [5.223, 9.17, 1.766], [9.489, 5.438, 6.228], [10.445, 2.892, 2.49], [9.815, 10.45, 2.004], [11.124, 5.061, 10.329], [2.724, 0.29, 3.492], [4.017, 4.251, 7.415], [3.05, 9.862, 4.892], [3.054, 1.884, 7.729], [0.454, 1.298, 7.798], [5.586, 2.108, 6.928], [3.356, 2.545, 0.305], [5.948, 11.214, 10.898], [4.489, 4.824, 10.019], [1.998, 2.788, 2.823], [3.351, 5.044, 3.609], [7.673, 9.368, 2.964], [4.695, 2.607, 2.656], [3.558, 2.763, 5.29], [2.452, 8.553, 8.271], [11.091, 6.566, 8.248], [6.08, 7.105, 2.749], [10.781, 5.606, 3.865], [7.682, 9.454, 9.551], [3.683, 7.344, 4.787], [11.062, 7.869, 2.526], [7.425, 11.447, 1.353], [11.101, 7.98, 5.168], [9.38, 1.005, 4.133], [8.138, 0.965, 11.016], [5.992, 11.343, 8.102], [6.991, 5.195, 10.739], [5.884, 1.676, 0.473], [10.336, 5.185, 0.999], [4.356, 6.721, 8.255], [1.975, 0.374, 5.852], [0.178, 1.26, 3.974], [0.603, 9.994, 9.526], [0.162, 10.097, 3.93], [3.204, 7.181, 2.117], [5.074, 6.762, 11.722], [8.609, 4.558, 3.73], [0.172, 7.68, 10.898], [7.892, 3.023, 9.481], [5.601, 9.148, 4.472], [10.12, 1.523, 9.369], [9.778, 3.037, 11.404], [6.372, 4.899, 8.218], [1.324, 6.768, 3.875], [0.524, 9.72, 6.771], [9.728, 1.243, 6.865], [0.488, 9.87, 0.859]], "Si": [[9.742, 4.683, 4.862], [11.351, 9.585, 5.428], [11.532, 7.085, 3.874], [2.905, 6.55, 3.604], [4.072, 2.757, 6.796], [4.06, 8.298, 8.201], [1.93, 0.79, 7.411], [8.735, 8.972, 10.689], [8.974, 2.14, 10.322], [5.45, 5.249, 11.259], [1.472, 1.184, 3.041], [4.221, 8.788, 5.229], [4.785, 5.187, 8.456], [10.547, 2.099, 3.879], [6.201, 8.73, 3.046], [8.272, 10.105, 1.654], [6.829, 0.446, 0.053], [10.737, 1.91, 7.926], [1.434, 9.809, 8.152], [7.508, 4.591, 9.323], [3.145, 11.476, 4.96], [10.906, 4.173, 11.656], [4.826, 2.727, 1.083]]}}, "structure_relaxed_by_dft": {"cubic_cell_side_angstrom": 11.689, "positions_angstrom": {"Al": [[3.512, 3.345, 3.676], [9.685, 4.483, 2.38]], "Ge": [[10.123, 5.073, 7.721], [10.73, 6.734, 9.878], [5.877, 0.423, 6.55], [6.039, 10.247, 9.438], [1.789, 2.571, 0.937], [11.25, 9.54, 2.31], [9.055, 0.126, 5.569], [4.8, 7.462, 1.517], [11.626, 9.412, 10.929]], "O": [[8.83, 5.254, 8.858], [1.142, 0.977, 1.354], [4.603, 0.011, 5.417], [2.378, 11.036, 8.035], [10.832, 3.485, 7.732], [5.252, 4.294, 0.824], [0.671, 3.625, 0.207], [9.97, 9.929, 10.701], [9.176, 7.452, 10.276], [9.884, 10.276, 5.639], [4.762, 9.059, 9.395], [7.352, 11.612, 5.78], [4.519, 8.8, 6.801], [10.389, 3.199, 4.957], [8.033, 9.027, 0.433], [5.235, 9.17, 1.81], [9.353, 5.342, 6.175], [10.308, 2.852, 2.394], [9.782, 10.418, 1.99], [11.125, 5.07, 10.225], [2.69, 0.25, 3.412], [3.974, 4.229, 7.417], [3.016, 9.771, 4.851], [3.087, 1.829, 7.699], [0.49, 1.244, 7.78], [5.577, 2.13, 6.837], [3.389, 2.556, 0.307], [5.882, 11.181, 10.894], [4.481, 4.777, 10.022], [1.977, 2.761, 2.797], [3.356, 5.015, 3.491], [7.679, 9.299, 3.01], [4.679, 2.563, 2.681], [3.482, 2.786, 5.279], [2.38, 8.435, 8.289], [11.01, 6.543, 8.123], [6.05, 7.06, 2.75], [10.64, 5.546, 3.795], [7.601, 9.444, 9.504], [3.632, 7.262, 4.789], [10.968, 7.809, 2.47], [7.362, 11.392, 1.426], [11.02, 7.882, 5.118], [9.25, 0.947, 4.04], [8.144, 0.905, 10.992], [5.855, 11.331, 8.099], [6.985, 5.141, 10.729], [5.936, 1.763, 0.483], [10.222, 5.185, 0.944], [4.342, 6.681, 8.276], [1.952, 0.388, 5.778], [0.126, 1.204, 3.869], [0.591, 10.042, 9.454], [0.204, 10.006, 3.909], [3.18, 7.22, 2.109], [5.085, 6.783, 11.645], [8.472, 4.501, 3.651], [0.205, 7.683, 10.763], [7.813, 2.95, 9.443], [5.581, 9.056, 4.513], [10.037, 1.451, 9.261], [9.771, 3.022, 11.267], [6.342, 4.866, 8.207], [1.29, 6.659, 3.807], [0.517, 9.626, 6.728], [9.722, 1.212, 6.744], [0.534, 9.822, 0.856]], "Si": [[9.601, 4.614, 4.791], [11.283, 9.482, 5.384], [11.426, 7.001, 3.809], [2.879, 6.51, 3.56], [4.05, 2.754, 6.763], [3.996, 8.242, 8.219], [1.955, 0.751, 7.353], [8.668, 8.953, 10.628], [8.936, 2.082, 10.25], [5.446, 5.248, 11.245], [1.442, 1.153, 2.966], [4.18, 8.704, 5.235], [4.759, 5.148, 8.458], [10.417, 2.045, 3.775], [6.2, 8.677, 3.084], [8.233, 10.056, 1.687], [6.808, 0.467, 0.108], [10.695, 1.862, 7.846], [1.421, 9.728, 8.103], [7.479, 4.531, 9.304], [3.11, 11.385, 4.888], [10.858, 4.187, 11.544], [4.837, 2.75, 1.117]]}}, "run_times": ["melt and quench on the learned potential PET-MAD-S 1.6 (with VASP's single points, to correct its pressure), 6 runs (100 to 101 atoms): 7,883 to 13,337 s each on 4 vCPUs (AMD EPYC).", "r²SCAN+rVV10 relaxation in VASP, 6 runs (100 to 101 atoms): 279 to 1,707 s each on 16 vCPUs (AMD EPYC, Intel Xeon).", "r²SCAN response to a field in VASP, 4 runs (100 to 101 atoms): 883 to 4,598 s each on 16 vCPUs (AMD EPYC).", "r²SCAN response to a field in VASP (again, by damped steps, as the Born charges had missed their sum rule), 4 runs (100 to 101 atoms): 1,575 to 2,971 s each on 16 vCPUs (AMD EPYC).", "r²SCAN+rVV10 force constants in VASP, 4 runs (100 to 101 atoms): 1,166 to 1,774 s each on 16 vCPUs (AMD EPYC).", "r²SCAN+rVV10 elastic constants in VASP, 6 runs (100 to 101 atoms): 966 to 3,306 s each on 16 vCPUs (AMD EPYC, Intel Xeon).", "HSE06 levels in VASP, 4 runs (100 to 101 atoms): 202 to 251 s each on 16 vCPUs (AMD EPYC, Intel Xeon).", "r²SCAN optical spectrum in VASP, 4 runs (100 to 101 atoms): 331 to 865 s each on 16 vCPUs (AMD EPYC, Intel Xeon)."]}